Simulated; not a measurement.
{"formula": "HfCr2", "space_group": "Fd-3m", "property": "surface energy and work function", "of": {"face": "(1 1 0)", "terminations": ["Cr, with HfCr at 1.26 Å beneath it as cut", "HfCr, with Cr at 1.26 Å beneath it as cut"]}, "method": {"name": "r²SCAN on a slab", "program": "dft", "known_error": "In our r²SCAN tests on four faces of Fe and Ni, work functions were 0.25 to 1.0 eV too low, and Fe's mean surface energy matched measurement; other magnets' are untested."}, "notes": ["The slab was started in the crystal's magnetic order, and no other was tried at the face.", "The surface stress is rough: in our test on one face of a metal, it went from 0.8 to 1.9 N/m with the mesh and the thickness.", "The moments are sizes, for each element's outermost atoms, however deep those lie. Each is within a sphere whose radius is about 0.4 of its atom's shortest bond, so a change in that bond at the face changes the value by that alone.", "The cut breaks 37.5 Hf–Cr (2.94 to 3.05 Å), 16.1 Cr–Cr (2.52 to 2.60 Å) and 5.4 Hf–Hf (3.13 Å) bonds per nm², for the two new faces together.", "The slab's two sides differ, so its energy and stress are their means, and any pair of numbers is in the order of the terminations.", "The slab is bare and stoichiometric. A learned potential (PET-OMat) chose its cut and starting positions, from which r²SCAN relaxed it, with its middle held. A reconstruction may have been missed, and no other thickness was tried.", "The values leave out spin–orbit coupling.", "The remaining notes are on the crystal's structure and ground state.", "r²SCAN puts the magnetic metals Cr, Fe and Co too low in energy beside many of their compounds, so one that has been made can seem unstable, most of all where that element is among its competing phases.", "r²SCAN can give a metal moments that are too large, or that the real one lacks, and can choose the wrong order."], "caution": "The crystal's structure or ground state is in some doubt; see the notes after the results.", "structure": {"origin_choice": 2, "cell": {"a": 7.223}, "sites": [["Hf", "8a", 0.125, 0.125, 0.125], ["Cr", "16d", 0.5, 0.5, 0.5]], "relaxed_in": "r²SCAN", "starting_structure": "a calculated one from the Materials Project", "slab": {"atoms": 36, "thickness_A": 15.1, "surface_cell": {"a": 5.04, "b": 7.42, "gamma": 90.0}}}, "values": {"mean_surface_energy_J_per_m2": 2.2, "work_function_eV": [3.75, 3.99], "mean_tensile_surface_stress_averaged_over_directions_N_per_m": 0.2, "outer_atoms_move_out_from_slab_middle_A": [{"Cr": 0.1}, {"Cr": 0.11, "Hf": -0.1}], "moment_within_spheres_of_topmost_atoms_μB": [{"Cr": 3.48}, {"Cr": 3.29}], "their_moment_within_spheres_in_the_crystal_μB": [{"Cr": 2.1}, {"Cr": 2.1}]}, "ground_state": {"method": "r²SCAN", "program": "dft", "energy_above_hull_meV_per_atom": 85, "magnetic_order": "antiferromagnetic"}, "notes_on_the_results": {"notes": ["Another cut of this face gives 2.24 J/m², as the mean of its two sides.", "Another cut of this face gives 2.24 J/m².", "The remaining notes are on the crystal's structure and ground state.", "In its magnetic order, a distortion strains the crystal by up to 2.7% and shifts atoms by up to 0.03 Å, which is averaged out in the structure that is given."]}, "run_times": {"this_property": ["The learned potential PET-OMat, first guess at the structure, which DFT may not use (12 atoms): 11 s on 4 vCPUs (Intel Xeon).", "The learned potential PET-OMat, screening and relaxations of candidate slabs, 4 runs (at most 96 atoms): from 47 s (1 face) to 5.1 min (7 faces) on 16 vCPUs (AMD EPYC), summing to 10 min.", "r²SCAN relaxation in a fixed cell, 6 runs (spin-polarised, cell with vacuum): from 4.6 min (24 atoms, 64 k-points, 8 steps) to 14 min (72 atoms, 24 k-points, 9 steps) on 16 vCPUs (AMD EPYC), summing to 55 min.", "r²SCAN relaxation in a fixed cell (72 atoms, 20 k-points, spin-polarised, cell with vacuum, 8 steps): 12 min on 32 vCPUs (AMD EPYC).", "r²SCAN single point, 12 runs (spin-polarised): from 40 s (12 atoms, 1,089 k-points) to 13 min (72 atoms, 42 k-points, cell with vacuum) on 16 vCPUs (AMD EPYC), summing to 64 min.", "r²SCAN single point, 2 runs (12 atoms, spin-polarised): 6 s (1,144 k-points) and 8 s (1,232 k-points) on one H100 GPU.", "Together these used 41 vCPU-hours and 15 s of an H100.", "These runs were for 7 cuts of its faces together."]}}